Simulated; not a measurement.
{"formula": "KAgO", "space_group": "I4/mmm", "property": "quasiparticle band gap", "method": {"name": "G₀W₀ from r²SCAN with the DFT code's correction for the incomplete basis, without phonons or spin–orbit coupling, but for the values that name the coupling", "program": "The DFT code, with the basis correction from", "known_error": "In our tests on 29 compounds of Ag, G₀W₀ from r²SCAN with the basis correction and the self-energy's diagonal alone missed 16 measured band gaps by 0.2 eV on average (by 7% in the median) and by 0.4 at worst, and was too wide in 4 and too narrow in 12. It lay from 0.27 eV below to 0.70 eV above the 13 measured optical gaps, which excitons can lower, and differed from them by 9% in the median. Spin–orbit coupling was included in those tests."}, "notes": ["For the gap with spin–orbit coupling, each band edge is moved as the coupling moves it in r²SCAN.", "Excitons absorb light below this gap: by some tens of meV in a covalent semiconductor, by up to several tenths of an eV in an oxide, and by 1 to 4 eV where molecular ions or separate groups, such as NO₂⁻ or VO₄³⁻, hold them.", "Coordinates of k are in the reciprocal axes of the conventional cell."], "structure": {"cell": {"a": 9.837, "c": 5.447}, "sites": [["K", "8i", 0.3213, 0, 0], ["Ag", "8h", 0.3513, 0.3513, 0], ["O", "8j", 0.2049, 0.5, 0]], "relaxed_in": "r²SCAN", "starting_structure": "a measured one from the Crystallography Open Database"}, "values": {"band_gap_eV": 3.41, "gap_type": "indirect", "valence_top_at": "zone-boundary point k = (1, 0, 0)", "conduction_bottom_at": "Γ", "least_direct_gap_eV": 3.56, "least_direct_gap_at": "Γ", "numerical_error_eV": 0.25, "quasiparticle_weight_at_valence_top": 0.71, "quasiparticle_weight_at_conduction_bottom": 0.79, "gap_between_the_same_states_in_r²SCAN_eV": 1.9, "gap_between_the_same_states_with_bare_exchange_eV": 10.6, "band_gap_with_spin_orbit_eV": 3.41, "least_direct_gap_with_spin_orbit_eV": 3.53}, "ground_state": {"method": "r²SCAN", "program": "dft", "energy_above_hull_meV_per_atom": 0, "band_gap_eV": 1.9, "magnetic_order": "none"}, "notes_on_the_results": {"notes": ["On 24 k-points, with the screening and the empty bands cut off at 100 eV, G₀W₀'s gap is an unconverged 3.00 eV between the final edge states. Extrapolating the mesh, from 8 and 24 points, changes that by +0.01 eV. The DFT code's own correction for the incomplete basis, taken from two further runs on that finer mesh, one without it and one with it and with the program's own choice of bands and screening cutoff, changes it by +0.41 eV. The numerical error is about ±0.25 eV, mostly from the basis. The basis's share of that error isn't measured for this crystal, but is taken as 40% of the correction, and at least 0.25 eV.", "The compact d levels of Ag converge very slowly with the basis in GW, so where they form a band edge, the gap rests on the DFT code's correction for that basis, and may be off by a few tenths of an eV.", "Spin–orbit coupling changes r²SCAN's gap by under 0.02 eV.", "As is usual, this G₀W₀ takes only the self-energy's diagonal, and linearises the quasiparticle equation. The weights Z are from the runs without the basis correction.", "The DFT code gives the quasiparticle levels and their correction for the basis, and our own scripts extrapolate them in k-points and interpolate them onto a denser mesh of k-points."]}, "run_times": {"this_property": ["G₀W₀@r²SCAN quasiparticle energies with their ground state, 2 runs (12 atoms, 666 bands, 100 eV screening cutoff): 16 s (2×2×2 k-mesh) and 33 s (24 k-points) on 4 vCPUs (AMD EPYC).", "r²SCAN single point with band energies (12 atoms, 45 k-points, bands at 4 k-points): 7 s on 4 vCPUs (AMD EPYC).", "G₀W₀@r²SCAN quasiparticle energies without the basis correction, with their ground state (12 atoms, 24 k-points, 666 bands, 100 eV screening cutoff): 1.7 min on 4 vCPUs (Intel Xeon).", "G₀W₀@r²SCAN quasiparticle energies with the basis correction, with their ground state (12 atoms, 24 k-points, 407 bands, 101 eV screening cutoff): 89 s on 4 vCPUs (Intel Xeon).", "r²SCAN+SOC single point with band energies (12 atoms, 45 k-points, with a search for the band edges over many further k-points): 8 s on 16 vCPUs (AMD EPYC).", "Together these used 19 vCPU-minutes."]}}